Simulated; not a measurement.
{"formula": "SrRh2B2", "space_group": "Fddd", "property": "Seebeck coefficient against doping and temperature", "of": {"carriers": "electrons"}, "method": {"name": "Boltzmann equation at a constant relaxation time, on r²SCAN's bands with spin–orbit coupling", "program": "The DFT code and BoltzTraP2 26.3.1", "known_error": "In our tests on six undoped semimetals at 300 K, it had the wrong sign in four, and missed the measured coefficients by 9 to 177 μV/K. In later tests with the DFT code on ScAs and WSi₂, whose bands overlap by over 1 eV, it had the right signs, and missed their small coefficients by up to 7 μV/K. Our only test on a doped crystal whose bands overlap by over 0.1 eV in r²SCAN was Cu₃SbSe₄, which is really a semiconductor, and there it missed measured coefficients by up to 340 μV/K."}, "notes": ["BoltzTraP2 interpolated the bands from 838 k-points that symmetry leaves distinct, and misses further points near the edges by about 7 meV.", "Each mass is that of one parabolic band with as many electrons and the same conductivity or Seebeck coefficient. Those are of the electrons alone, and count the undoped crystal's own among them.", "The values without an axis are for grains of all orientations side by side.", "While one sign of carrier conducts, the coefficient depends on how the relaxation time changes with energy, and not on its length. The second set of values has scattering in proportion to the density of states, which in doped crystals missed measurements by more, nearly always falling short, and sometimes had the wrong sign. Among undoped semimetals it had the measured sign in CoSi, NbP, NbAs, TaAs and ScAs, but on r²SCAN's bands not in Fe₂VAl.", "Doping only moves the Fermi level in the static crystal's bands, which is crude at 10²¹ per cm³. Phonon drag and polarons are left out, and whether the crystal can be so doped or so heated isn't calculated."], "caution": "Some of these results are doubtful; see the notes after them.", "values": {"net_doping_per_cm3": [1e+18, 1e+19, 1e+20, 1e+21], "seebeck_coefficient_microvolt_per_K": {"300 K": [13, 13, 12, 4], "600 K": [21, 20, 19, 2], "900 K": [21, 20, 19, -1]}, "seebeck_coefficient_with_scattering_by_density_of_states_microvolt_per_K": {"300 K": [3, 3, 4, 5], "600 K": [8, 8, 8, 8], "900 K": [14, 14, 14, 12]}, "seebeck_coefficient_by_axis_microvolt_per_K": {"a": {"300 K": [-6, -6, -6, -4], "600 K": [-18, -18, -17, -19], "900 K": [-33, -33, -33, -37]}, "b": {"300 K": [21, 21, 21, 16], "600 K": [39, 39, 39, 28], "900 K": [49, 48, 48, 36]}, "c": {"300 K": [45, 45, 43, 7], "600 K": [73, 72, 70, 18], "900 K": [77, 76, 73, 27]}}, "conductivity_over_relaxation_time_1e18_per_ohm_m_s": {"300 K": [100, 100, 100, 94], "600 K": [110, 110, 110, 100], "900 K": [110, 110, 110, 110]}, "conductivity_over_relaxation_time_by_axis_1e18_per_ohm_m_s": {"a": {"300 K": [140, 140, 150, 150], "600 K": [140, 140, 140, 160], "900 K": [140, 140, 150, 160]}, "b": {"300 K": [120, 120, 110, 92], "600 K": [120, 120, 120, 98], "900 K": [130, 130, 120, 110]}, "c": {"300 K": [52, 52, 49, 37], "600 K": [61, 61, 59, 46], "900 K": [74, 74, 72, 60]}}, "undoped_seebeck_coefficient_microvolt_per_K": {"300 K": 13, "600 K": 21, "900 K": 21}, "undoped_seebeck_coefficient_with_scattering_by_density_of_states_microvolt_per_K": {"300 K": 3, "600 K": 8, "900 K": 14}, "undoped_seebeck_coefficient_by_axis_microvolt_per_K": {"a": {"300 K": -6, "600 K": -18, "900 K": -33}, "b": {"300 K": 21, "600 K": 39, "900 K": 49}, "c": {"300 K": 45, "600 K": 73, "900 K": 77}}, "undoped_conductivity_over_relaxation_time_1e18_per_ohm_m_s": {"300 K": 100, "600 K": 110, "900 K": 110}, "undoped_conductivity_over_relaxation_time_by_axis_1e18_per_ohm_m_s": {"a": {"300 K": 140, "600 K": 140, "900 K": 140}, "b": {"300 K": 120, "600 K": 120, "900 K": 130}, "c": {"300 K": 52, "600 K": 61, "900 K": 74}}, "undoped_carriers_of_each_sign_per_cm3": {"300 K": 7.6e+20, "600 K": 8.5e+20, "900 K": 1e+21}, "fermi_level_above_the_conduction_band_bottom_eV": {"300 K": [0.26, 0.26, 0.27, 0.35], "600 K": [0.27, 0.27, 0.28, 0.35], "900 K": [0.27, 0.27, 0.28, 0.35]}, "conductivity_mass_in_electron_masses": {"300 K": [0.46, 0.47, 0.47, 0.55], "600 K": [0.5, 0.5, 0.5, 0.57], "900 K": [0.55, 0.55, 0.56, 0.62]}, "seebeck_mass_in_electron_masses": {"300 K": [0.93, 0.93, 0.94, 1.1], "600 K": [1.1, 1.1, 1.1, 1.2], "900 K": [1.2, 1.2, 1.2, 1.3]}, "highest_power_factor_over_relaxation_time_1e10_W_per_m_K2_s": {"900 K": 0.02}, "doping_at_that_power_factor_per_cm3": {"900 K": 1e+21}, "seebeck_coefficient_at_that_power_factor_microvolt_per_K": {"900 K": -1}, "overlap_of_these_bands_eV": 0.45}, "structure": {"origin_choice": 2, "cell": {"a": 6.033, "b": 9.398, "c": 10.639}, "sites": [["Sr", "8a", 0.125, 0.125, 0.125], ["Rh", "16g", 0.125, 0.125, 0.4943], ["B", "16f", 0.125, 0.4533, 0.125]], "relaxed_in": "r²SCAN", "starting_structure": "a measured one from the Crystallography Open Database"}, "ground_state": {"method": "r²SCAN", "program": "dft", "energy_above_hull_meV_per_atom": 0, "magnetic_order": "none"}, "notes_on_the_results": {"notes": ["The undoped crystal's own electrons and holes change the coefficient by 10 μV/K or more up to 10²¹ per cm³ at 300 K, up to 10²¹ at 600 K and up to 10²¹ at 900 K, and the second set's often at heavier doping and lower temperature too. Those values, of which some even have their sign reversed, hang on the overlap, and on giving electrons and holes the same relaxation time. r²SCAN can close a real gap. HSE06 gives these bands no gap.", "The bands have an overlap of 0.45 eV, against an overlap of 0.47 eV without spin–orbit coupling. A narrow gap or an overlap can change much with the method, and these results with it.", "Within 0.3 eV of their bottom, the conduction bands have minima at a point near k = (0, 0, 0.83) (2 valleys) and at Γ (one valley, 0.02 eV higher). Here k is in the reciprocal axes of the conventional cell. Valleys with a barrier of under 15 meV between them count as one.", "If the real crystal has a gap, even HSE06 may leave it too narrow or closed, since the structure was relaxed without one, which can move the bonds that set it.", "The undoped values hang on the overlap, and the coefficient above all on the assumption that electrons and holes have the same relaxation time.", "The highest power factor is sought among the dopings of 10¹⁷ to 10²¹ per cm³ that give the coefficient the carriers' own sign, and leave the Fermi level within 0.5 eV of the overlap. At 900 K it is still rising at one of those limits. At 300 and 600 K there is no such doping. At 900 K its coefficient is under 100 μV/K in size, so the carriers' own conduction of heat would leave a poor thermoelectric.", "The remaining notes are on the crystal's structure and ground state.", "Learned potentials relaxed some other structures of this formula and put them higher, and DFT didn't calculate them, so one may still be lower."]}, "run_times": {"this_property": ["r²SCAN+SOC single point with band energies, 4 runs (10 atoms, 360 k-points): from 18 s (bands at 57 k-points) to 52 s (bands at 292 k-points) on 16 vCPUs (AMD EPYC), summing to 2.6 min.", "BoltzTraP2, band interpolation and Boltzmann transport (10 atoms, 9 bands, 838 irreducible k-points): 28 s on 4 vCPUs (AMD EPYC).", "BoltzTraP2, band interpolation and search for valleys (10 atoms, 9 bands, 838 irreducible k-points): 25 s on 4 vCPUs (AMD EPYC).", "Together these used 46 vCPU-minutes."]}}